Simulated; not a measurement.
{"formula": "Sr3TiVO7", "space_group": "I4mm", "property": "a calculation that gave no result", "of": {"calculation": "magnetocrystalline anisotropy", "settings": {"functional": "r2SCAN", "self-consistent": false}}, "method": {"name": "magnetocrystalline anisotropy, for the crystal as relaxed in r²SCAN+U (U = 1.4 eV on Ti and 1 eV on V)", "program": "dft"}, "notes": ["The remaining notes are on the crystal's structure and ground state.", "r²SCAN+U can choose the wrong magnetic order, or give one to a crystal that really has none.", "A U can give moments to a compound with one d electron that really has none, as it does the metal SrVO₃, and VO₂, whose ions really pair."], "caution": "The crystal's structure or ground state is in some doubt; see the notes after the results.", "structure": {"cell": {"a": 3.911, "c": 20.034}, "sites": [["Sr", "2a", 0, 0, 0], ["Sr", "2a", 0, 0, 0.1766], ["Sr", "2a", 0, 0, 0.365], ["Ti", "2a", 0, 0, 0.7778], ["V", "2a", 0, 0, 0.5828], ["O", "2a", 0, 0, 0.4893], ["O", "2a", 0, 0, 0.6779], ["O", "2a", 0, 0, 0.8747], ["O", "4b", 0, 0.5, 0.0844], ["O", "4b", 0, 0.5, 0.276]], "relaxed_in": "r²SCAN+U (U = 1.4 eV on Ti and 1 eV on V)", "starting_structure": "a calculated one, made by putting other elements into a structure from the Materials Project or the Crystallography Open Database and relaxing it with the learned potential PET-OMat"}, "ground_state": {"method": "r²SCAN+U", "program": "dft", "energy_above_hull_meV_per_atom": 4, "magnetic_order": "antiferromagnetic", "kind_of_order_is_decided_in_this_method": false}, "notes_on_the_results": {"notes": ["The anisotropy is not settled, since the spins' response to spin–orbit coupling could not be solved in second variation. Self-consistent runs, which don't need that response, weren't made.", "The remaining notes are on the crystal's structure and ground state.", "The magnetic order is undecided, since a last start reached a state below the one that is given, and no other orders were tried there.", "Relaxed from bonds that are long and short in turn from ion to ion, which the starting structure's symmetry forbids, the crystal reaches a state with parallel spins that lies 23 meV per V below the state that is given, with a gap of about 0.6 eV. That shifts atoms by up to 0.06 Å, and the gain includes any tilts or other moves that come with it. So it would distort, and the values are the undistorted crystal's."]}, "run_times": {"this_calculation": ["r²SCAN single point with force-theorem magnetic anisotropy, stopped by an error (24 atoms, 60 k-points, spin-polarised): 89 s on 16 vCPUs (AMD EPYC).", "r²SCAN single point, 2 runs (24 atoms, spin-polarised): 44 s (60 k-points) and 63 s (189 k-points) on 16 vCPUs (AMD EPYC).", "pymatgen, Ewald sums of magnetic dipoles: 1 s on 4 vCPUs (AMD EPYC).", "Together these used 52 vCPU-minutes."]}}